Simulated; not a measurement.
{"formula": "Mn3Zn7", "space_group": "C2/m", "property": "electric field gradients and quadrupole couplings", "method": {"name": "r²SCAN", "program": "dft", "known_error": "In our tests on 74 crystals, none a known magnet or with a U, 83 quadrupole couplings lay typically 10% from the measured ones, but small ones can be far off, and in four salts with nearly degenerate d orbitals Fe's Mössbauer splittings were mostly 1.6 to 3 times too large."}, "notes": ["The gradients are for atoms at rest. Vzz is the tensor's principal value of largest size. A coupling is the size of eQVzz/h, for the isotope's tabulated quadrupole moment Q (Stone, IAEA, INDC(NDS)-0833, 2021). A site's number counts its element's sites in the structure's order.", "The gradients are those of the magnetic state, whose order, uneven filling of the orbitals or slight distortion can give a site a gradient or an asymmetry that the structure's symmetry forbids. Where it makes a site's atoms differ, the largest is given. An NQR line leaves out the hyperfine field of that order, which would split it.", "The remaining notes are on the crystal's structure and ground state.", "r²SCAN can give a metal moments that are too large, or that the real one lacks, and can choose the wrong order."], "caution": "Some of these results are doubtful; see the notes after them.", "values": {"sites": {"Mn1": {"Vzz_1e21_V_per_m2": 1.07, "asymmetry": 0.71, "Vzz_axis": "towards a neighbouring Zn", "isotope": "55Mn", "quadrupole_coupling_size_MHz": 8.57, "highest_NQR_line_MHz": 2.38}, "Mn2": {"Vzz_1e21_V_per_m2": 1.69, "asymmetry": 0.68, "Vzz_axis": "at 49° to its shortest bond (to Zn)", "isotope": "55Mn", "quadrupole_coupling_size_MHz": 13.5, "highest_NQR_line_MHz": 3.76}, "Zn1": {"Vzz_1e21_V_per_m2": -3.7, "asymmetry": 0.41, "isotope": "67Zn", "quadrupole_coupling_size_MHz": 10.9, "highest_NQR_line_MHz": 3.17}, "Zn2": {"Vzz_1e21_V_per_m2": -2.22, "asymmetry": 0.08, "isotope": "67Zn", "quadrupole_coupling_size_MHz": 6.56, "highest_NQR_line_MHz": 1.96}, "Zn3": {"Vzz_1e21_V_per_m2": 3.0, "asymmetry": 0.42, "isotope": "67Zn", "quadrupole_coupling_size_MHz": 8.85, "highest_NQR_line_MHz": 2.57}, "Zn4": {"Vzz_1e21_V_per_m2": 2.34, "asymmetry": 0.38, "isotope": "67Zn", "quadrupole_coupling_size_MHz": 6.91, "highest_NQR_line_MHz": 2.02}}}, "structure": {"cell": {"a": 13.787, "b": 3.934, "c": 5.352, "beta": 105.56}, "sites": [["Mn", "2a", 0, 0, 0], ["Mn", "4i", 0.199, 0, 0.609], ["Zn", "2c", 0, 0, 0.5], ["Zn", "4i", 0.1989, 0, 0.1105], ["Zn", "4i", 0.3969, 0, 0.1853], ["Zn", "4i", 0.4008, 0, 0.6887]], "relaxed_in": "r²SCAN", "starting_structure": "a calculated one from the Alexandria database"}, "ground_state": {"method": "r²SCAN", "program": "dft", "energy_above_hull_meV_per_atom": 19, "magnetic_order": "ferromagnetic", "kind_of_order_is_decided_in_this_method": false}, "notes_on_the_results": {"notes": ["By Löwdin's projections, Mn1's d orbitals hold 5.85 electrons, and dxy + dx²−y² − (dxz + dyz)/2 − dz² is +0.08, with z along the axis of Vzz; Mn2's d orbitals hold 5.84 electrons, and dxy + dx²−y² − (dxz + dyz)/2 − dz² is +0.02, with z along the axis of Vzz. These counts move charge from anions to cations, so they compare only between sites with like neighbours, and to about 0.03 electron. A positive imbalance makes Vzz more positive, but uneven p orbitals, which aren't counted, often outweigh it.", "At Zn1, Zn2, Zn3 and Zn4, a coarser mesh of k-points may change the gradient by up to a quarter, or by 0.04 × 10²¹ V/m² where it is small.", "The remaining notes are on the crystal's structure and ground state.", "The magnetic order is undecided, since the lowest states are too close to rank with confidence."]}, "run_times": {"this_property": ["r²SCAN single point with electric field gradients, 2 runs (10 atoms, spin-polarised): 96 s (1,440 k-points) and 3.2 min (3,087 k-points) on 16 vCPUs (AMD EPYC).", "r²SCAN single point (10 atoms, 960 k-points, spin-polarised): 86 s on 16 vCPUs (AMD EPYC).", "Together these used 1.7 vCPU-hours."]}}